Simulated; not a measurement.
{"formula": "K3MnCr2Se6", "space_group": "C2/m", "property": "plasma frequency and Fermi velocity", "method": {"name": "r²SCAN", "program": "The DFT code and BoltzTraP2 26.3.1", "known_error": "In our tests on 28 metals, its plasma frequencies missed the measured ones by 13% in the median and were mostly too high, most of all in the magnets Fe and FeSn, at 1.7 and 2.6 times the measured."}, "notes": ["BoltzTraP2 interpolated the bands from 546 irreducible k-points. The sums over the Fermi surface are at 300 K, without spin–orbit coupling. The plasma frequency is Drude's, unscreened. All electrons are taken to have one mean free path λ, which isn't calculated. Correlations that make electrons heavier are left out.", "These are the figures of the magnetic order that is given, and can change much with that order.", "The remaining notes are on the crystal's structure and ground state.", "Without a U, r²SCAN can turn an insulating sulfide or selenide with moments into a metal, as r²SCAN did GaV₄S₈ in our tests, though most such metals had no gap in HSE06 either.", "r²SCAN can give a metal moments that are too large, or that the real one lacks, and can choose the wrong order."], "caution": "The crystal's structure or ground state is in some doubt; see the notes after the results.", "structure": {"cell": {"a": 6.635, "b": 11.645, "c": 7.717, "beta": 106.22}, "sites": [["K", "2a", 0, 0, 0], ["K", "4g", 0, 0.3367, 0], ["Mn", "2d", 0, 0.5, 0.5], ["Cr", "4h", 0, 0.1684, 0.5], ["Se", "4i", 0.2263, 0, 0.6748], ["Se", "8j", 0.2319, 0.3283, 0.6855]], "relaxed_in": "r²SCAN", "starting_structure": "a calculated one from the Alexandria database"}, "values": {"plasma_frequency_eV": 0.49, "rms_fermi_velocity_1e5_m_per_s": 1.0, "resistivity_times_mean_free_path_1e-16_ohm_m2": 220, "lowest_plasma_frequency_eV": 0.43, "highest_plasma_frequency_eV": 0.58, "resistivity_times_mean_free_path_along_best_axis_1e-16_ohm_m2": 178, "resistivity_times_mean_free_path_along_worst_axis_1e-16_ohm_m2": 261, "spin_polarisation_of_current_percent": 100}, "ground_state": {"method": "r²SCAN", "program": "dft", "energy_above_hull_meV_per_atom": 37, "magnetic_order": "ferromagnetic", "kind_of_order_is_decided_in_this_method": false}, "notes_on_the_results": {"notes": ["The plasma frequency is 0.58 eV at 14° from a, 0.45 along b and 0.43 at 14° from the normal to the ab plane, with a root mean square of 0.49.", "The resistivity times λ is 178 × 10⁻¹⁶ Ω m² at 10° from a, 238 along b and 261 at 10° from the normal to the ab plane, with a harmonic mean of 220.", "The mean plasma frequency is 0.49 eV for the majority spin and 0.00 eV for the minority spin, which add in squares. In these sums the two spins have 0.22 and 0.00 states per eV and atom. With one relaxation time, the current's spin polarisation is 100%, in favour of the majority spin.", "The remaining notes are on the crystal's structure and ground state.", "The magnetic order is undecided, since the lowest states are too close to rank with confidence.", "The ground state's Fermi level lies about 0.2 eV below a gap of about 0.8 eV, with 1 hole between them for every 12 atoms."]}, "run_times": {"this_property": ["r²SCAN single point with band energies, 5 runs (12 atoms, 384 k-points, spin-polarised): from 58 s (bands at 77 k-points) to 2.3 min (bands at 320 k-points) on 16 vCPUs (Intel Xeon), summing to 7.8 min.", "BoltzTraP2, band interpolation and Boltzmann transport, 3 runs (12 atoms, 4 bands): from 3 s (77 irreducible k-points) to 5 s (546 irreducible k-points) on 4 vCPUs (AMD EPYC), summing to 12 s.", "Together these used 2.1 vCPU-hours."]}}